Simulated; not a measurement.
{"formula": "Sr2BN2F", "space_group": "Pnma", "property": "Seebeck coefficient against doping and temperature", "of": {"carriers": "electrons"}, "method": {"name": "Boltzmann equation at a constant relaxation time, on r²SCAN's bands with spin–orbit coupling", "program": "The DFT code and BoltzTraP2 26.3.1", "known_error": "In our only tests with gaps over 1 eV in r²SCAN, on three oxides and TiCoSb, whose gaps reach 2.2 eV, it fell short of all 14 measured coefficients, typically by a third. Our checks add no k-points between the lines that a note describes, so a value can occasionally be off by several times what they show, above all where many bands cross near an edge, as in a supercell."}, "notes": ["Each mass is that of one parabolic band with as many electrons and the same conductivity or Seebeck coefficient.", "The values without an axis are for grains of all orientations side by side.", "While one sign of carrier conducts, the coefficient depends on how the relaxation time changes with energy, and not on its length. The second set of values has scattering in proportion to the density of states, which in doped crystals missed measurements by more, nearly always falling short, and sometimes had the wrong sign.", "Doping only moves the Fermi level in the static crystal's bands, which is crude at 10²¹ per cm³. Phonon drag and polarons are left out, and whether the crystal can be so doped or so heated isn't calculated.", "The remaining notes are on the crystal's structure and ground state.", "The gap in r²SCAN is typically 20 to 30% too narrow, by our tests."], "caution": "Some of these results are doubtful; see the notes after them.", "values": {"net_doping_per_cm3": [1e+18, 1e+19, 1e+20, 1e+21], "seebeck_coefficient_microvolt_per_K": {"300 K": [-395, -205, -64, null], "600 K": [-486, -291, -121, null], "900 K": [-548, -352, -175, -88]}, "seebeck_coefficient_with_scattering_by_density_of_states_microvolt_per_K": {"300 K": [-350, -164, -40, null], "600 K": [-437, -243, -78, null], "900 K": [-486, -290, -109, 14]}, "seebeck_coefficient_by_axis_microvolt_per_K": {"a": {"300 K": [-395, -205, -64, null], "600 K": [-486, -291, -122, null], "900 K": [-550, -354, -178, -90]}, "b": {"300 K": [-395, -205, -64, null], "600 K": [-486, -291, -120, null], "900 K": [-545, -349, -170, -85]}, "c": {"300 K": [null, null, -65, null], "600 K": [-487, -292, -122, null], "900 K": [-550, -354, -177, -88]}}, "conductivity_over_relaxation_time_1e18_per_ohm_m_s": {"300 K": [0.06, 0.59, 5.6, null], "600 K": [0.058, 0.57, 5.5, null], "900 K": [0.055, 0.55, 5.2, 39]}, "conductivity_over_relaxation_time_by_axis_1e18_per_ohm_m_s": {"a": {"300 K": [0.053, 0.53, 5.0, null], "600 K": [0.051, 0.51, 4.9, null], "900 K": [0.049, 0.49, 4.7, 37]}, "b": {"300 K": [0.068, 0.67, 6.4, null], "600 K": [0.065, 0.65, 6.2, null], "900 K": [0.062, 0.62, 5.9, 40]}, "c": {"300 K": [null, null, 5.5, null], "600 K": [0.056, 0.56, 5.4, null], "900 K": [0.054, 0.54, 5.2, 39]}}, "fermi_level_above_the_conduction_band_bottom_eV": {"300 K": [-0.05, 0.02, 0.16, null], "600 K": [-0.16, -0.04, 0.15, null], "900 K": [-0.29, -0.11, 0.11, 0.48]}, "conductivity_mass_in_electron_masses": {"300 K": [0.47, 0.48, 0.5, null], "600 K": [0.49, 0.49, 0.51, null], "900 K": [0.51, 0.52, 0.54, 0.73]}, "seebeck_mass_in_electron_masses": {"300 K": [0.47, 0.47, 0.47, null], "600 K": [0.47, 0.47, 0.49, null], "900 K": [0.51, 0.51, 0.55, 1.0]}, "highest_power_factor_over_relaxation_time_1e10_W_per_m_K2_s": {"300 K": 5.6, "600 K": 17, "900 K": 30}, "doping_at_that_power_factor_per_cm3": {"300 K": 9e+20, "600 K": 1e+21, "900 K": 1e+21}, "seebeck_coefficient_at_that_power_factor_microvolt_per_K": {"300 K": -39, "600 K": -66, "900 K": -88}, "with_a_coefficient_of_at_least_100_microvolt_per_K": {"highest_power_factor_over_relaxation_time_1e10_W_per_m_K2_s": {"300 K": 2.8, "600 K": null, "900 K": 28}, "doping_at_that_power_factor_per_cm3": {"300 K": 3e+19, "600 K": null, "900 K": 7e+20}, "seebeck_coefficient_at_that_power_factor_microvolt_per_K": {"300 K": -134, "600 K": null, "900 K": -100}}, "gap_of_these_bands_eV": 3.06}, "structure": {"cell": {"a": 9.865, "b": 3.908, "c": 10.197}, "sites": [["Sr", "4c", 0.0262, 0.25, 0.1616], ["Sr", "4c", 0.1767, 0.25, 0.5201], ["B", "4c", 0.2289, 0.25, 0.8276], ["N", "4c", 0.1472, 0.25, 0.9337], ["N", "4c", 0.3173, 0.25, 0.7293], ["F", "4c", 0.4538, 0.25, 0.1005]], "relaxed_in": "r²SCAN", "starting_structure": "a measured one from the Crystallography Open Database"}, "ground_state": {"method": "r²SCAN", "program": "dft", "energy_above_hull_meV_per_atom": 0, "magnetic_order": "none"}, "notes_on_the_results": {"notes": ["The bands have a gap of 3.06 eV, against a gap of 3.06 eV without spin–orbit coupling.", "Within 0.3 eV of their bottom, the conduction bands have minima at Γ (one valley).", "The sums count the calculated bands' states within 1.2 eV of the band edges, with BoltzTraP2's limit on the Fermi function's argument (fd._FD_XMAX) set to 60. For the second set, our script finds the mean squared velocity at each energy in bins of 0.005 meV, on up to eight randomly shifted k-meshes.", "BoltzTraP2 interpolated the bands from 219 k-points that symmetry leaves distinct, and misses further points near the edges by about 1 meV. The crystal's lattice planes lie up to 10.2 Å apart, so each k-point near a band edge was put on a line of 12 across the zone, at right angles to those planes. As a check, the sums were repeated with lines of half as many, and with a Fourier series that is smoother from one line to the next, each time with other random shifts. That changes the given tables of Seebeck coefficients and conductivities by 5% or less, with a coefficient's size taken as at least 86 μV/K and at most 500. Any that it changes by over 5%, or doesn't give, is null, as is an axis's coefficient wherever its conductivity is. So is any mass or power factor that rests on one, or itself changes by over 10%, or whose best doping isn't settled.", "A Seebeck coefficient is also null where the Fermi level would lie over 0.5 eV beyond the gap, which wasn't calculated.", "The highest power factor is sought among the dopings of 10¹⁷ to 10²¹ per cm³ that give the coefficient the carriers' own sign, and leave the Fermi level within 0.5 eV of the gap. At 300, 600 and 900 K it is still rising at one of those limits. At 300, 600 and 900 K its coefficient is under 100 μV/K in size, so the carriers' own conduction of heat would leave a poor thermoelectric."]}, "run_times": {"this_property": ["r²SCAN+SOC single point with band energies, 4 runs (24 atoms, 24 k-points): from 25 s (bands at 28 k-points) to 2.0 min (bands at 143 k-points) on 16 vCPUs, summing to 4.3 min.", "BoltzTraP2, band interpolation and Boltzmann transport, 3 runs (24 atoms, 12 bands): from 12 s (219 irreducible k-points) to 17 s (155 irreducible k-points) on 4 vCPUs (Intel Xeon), summing to 43 s.", "BoltzTraP2, band interpolation and search for valleys (24 atoms, 12 bands, 82 irreducible k-points): 2 s on 4 vCPUs (Intel Xeon).", "Together these used 72 vCPU-minutes."]}}